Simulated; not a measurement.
{"formula": "SrAsO3", "space_group": "P1", "property": "phonon spectrum", "method": {"name": "harmonic phonons by finite displacements in r²SCAN", "program": "The DFT code for the forces and phonopy 4.13 for the dynamical matrices, with our own scripts for the force constants, their interpolation and the sums", "known_error": "In our tests of r²SCAN on insulators without moments, the highest optical frequency at Γ, without any longitudinal shift, was typically 1.3% from the measured one (91 crystals) and the entropy at 298 K 1.2% (62), with nine in ten within about 6 and 4%, but one soft polar mode was 30% too low. Those tests had phonopy's usual interpolation, and not this one, which hasn't been tested against measurement. It's least sure for the softest sound waves, which it can make too stiff or too soft, and so for the displacements, above all in layers, chains or molecules."}, "notes": ["The force constants are from frozen waves at 8 distinct wavevectors, on a superlattice that is at least 9 Å across.", "The LO–TO splitting is from Born charges and ε∞ found by perturbation theory with r²SCAN.", "The optical frequencies at Γ are without the shift of the longitudinal modes.", "On a superlattice under 10 Å across the displacements may be off by 5% or more, since it has few of the long waves on which they rest.", "The sums over the modes are given whether or not the crystal survives to each temperature, and leave out anharmonicity and thermal expansion.", "An instability between the calculated wavevectors could be missed, as could a weak one to a uniform strain.", "The Debye temperature is that of a Debye spectrum with the same mean frequency, and can lie far from the usual one, which rests on the sound waves.", "Wavevectors q are in the reciprocal axes of the conventional cell.", "The remaining notes are on the crystal's structure and ground state.", "The gap in r²SCAN is typically 20 to 30% too narrow, by our tests."], "caution": "The crystal's structure or ground state is in some doubt; see the notes after the results.", "values": {"has_imaginary_modes": false, "highest_frequency_cm-1": 898, "optical_frequencies_at_gamma_cm-1": [67, 82, 92, 120, 127, 140, 143, 153, 165, 203, 222, 224, 254, 282, 322, 332, 357, 405, 410, 432, 462, 694, 715, 790, 840, 853, 865], "highest_longitudinal_frequency_at_gamma_cm-1": 898, "frequencies_at_zone_boundary_cm-1": {"q = (1/2, 1/2, 0)": [27, 37, 67, 81, 87, 97, 121, 129, 137, 144, 153, 169, 196, 215, 240, 266, 268, 304, 345, 382, 386, 420, 433, 469, 705, 724, 803, 851, 859, 878], "q = (0, 1/2, 1/2)": [32, 48, 86, 93, 98, 114, 116, 122, 132, 146, 160, 184, 188, 216, 240, 264, 278, 322, 335, 358, 396, 406, 441, 489, 711, 721, 797, 846, 868, 880], "q = (0, 0, 1/2)": [38, 58, 68, 72, 86, 107, 122, 129, 137, 139, 150, 168, 207, 215, 219, 261, 286, 321, 354, 360, 403, 413, 448, 490, 700, 748, 793, 842, 860, 885], "q = (1/2, 1/2, 1/2)": [41, 50, 65, 76, 84, 92, 104, 120, 132, 137, 159, 183, 196, 218, 235, 257, 273, 302, 332, 384, 387, 425, 432, 472, 697, 732, 799, 847, 862, 877], "q = (0, 1/2, 0)": [46, 53, 69, 84, 92, 107, 110, 128, 138, 144, 157, 184, 201, 215, 240, 255, 292, 319, 351, 359, 386, 427, 435, 479, 712, 740, 796, 842, 856, 885], "q = (1/2, 0, 1/2)": [46, 61, 75, 92, 100, 111, 117, 135, 140, 143, 158, 175, 191, 202, 221, 260, 264, 306, 356, 387, 392, 417, 433, 469, 702, 726, 800, 847, 857, 886], "q = (1/2, 0, 0)": [56, 59, 82, 85, 100, 115, 127, 133, 146, 150, 157, 166, 179, 208, 228, 261, 279, 305, 337, 387, 393, 423, 432, 459, 700, 724, 798, 851, 855, 893]}, "dispersion_cm-1": {"(ζ, 0, 0)": {"ζ = 0": [0, 0, 0, 69, 83, 93, 123, 130, 142, 150, 154, 196, 204, 223, 232, 254, 284, 322, 332, 370, 406, 422, 432, 462, 700, 735, 799, 852, 855, 893], "ζ = 1/4*": [43, 46, 64, 79, 90, 100, 114, 129, 137, 156, 160, 187, 193, 215, 232, 256, 282, 313, 333, 378, 402, 423, 431, 461, 700, 730, 799, 852, 855, 893], "ζ = 1/2": [56, 59, 82, 85, 100, 115, 127, 133, 146, 150, 157, 166, 179, 208, 228, 261, 279, 305, 337, 387, 393, 423, 432, 459, 700, 724, 798, 851, 855, 893]}, "(0, ζ, 0)": {"ζ = 0": [0, 0, 0, 67, 84, 95, 123, 130, 142, 150, 155, 166, 203, 224, 231, 262, 290, 329, 340, 357, 407, 430, 438, 465, 711, 744, 792, 840, 856, 884], "ζ = 1/4*": [32, 44, 50, 73, 91, 103, 114, 125, 135, 148, 158, 176, 206, 219, 236, 258, 290, 324, 345, 358, 398, 426, 437, 473, 712, 742, 794, 841, 856, 885], "ζ = 1/2": [46, 53, 69, 84, 92, 107, 110, 128, 138, 144, 157, 184, 201, 215, 240, 255, 292, 319, 351, 359, 386, 427, 435, 479, 712, 740, 796, 842, 856, 885]}, "(0, 0, ζ)": {"ζ = 0": [0, 0, 0, 68, 84, 93, 122, 129, 141, 144, 155, 175, 206, 222, 230, 254, 291, 326, 353, 359, 407, 417, 443, 490, 695, 754, 790, 842, 862, 884], "ζ = 1/4*": [26, 36, 67, 71, 81, 100, 109, 125, 138, 143, 162, 173, 205, 220, 223, 257, 290, 323, 353, 360, 406, 414, 446, 490, 697, 751, 792, 842, 861, 885], "ζ = 1/2": [38, 58, 68, 72, 86, 107, 122, 129, 137, 139, 150, 168, 207, 215, 219, 261, 286, 321, 354, 360, 403, 413, 448, 490, 700, 748, 793, 842, 860, 885]}}, "density_of_states": {"bin_width_cm-1": 50, "percent_of_modes": [4, 13, 16, 10, 8, 7, 6, 7, 7, 3, 0, 0, 0, 1, 6, 3, 3, 7]}, "mean_frequency_cm-1": 335, "mean_frequency_by_element_cm-1": {"Sr": 130, "As": 275, "O": 424}, "debye_temperature_of_the_mean_frequency_K": 643, "widest_gap_cm-1": 195, "branch_groups": [{"branches": 15, "range_cm-1": [0, 241], "kinetic_energy_percent": {"Sr": 39, "O": 35, "As": 26}}, {"branches": 2, "range_cm-1": [253, 293], "kinetic_energy_percent": {"O": 81, "As": 13}}, {"branches": 6, "range_cm-1": [300, 448], "kinetic_energy_percent": {"O": 86, "As": 13}}, {"branches": 1, "range_cm-1": [459, 499], "kinetic_energy_percent": {"O": 83, "As": 16}}, {"branches": 2, "range_cm-1": [694, 764], "kinetic_energy_percent": {"O": 83, "As": 17}}, {"branches": 1, "range_cm-1": [790, 804], "kinetic_energy_percent": {"O": 88, "As": 12}}, {"branches": 3, "range_cm-1": [840, 898], "kinetic_energy_percent": {"O": 85, "As": 15}}], "zero_point_energy_meV_per_atom": 62.3, "vibrational_free_energy_meV_per_atom": {"50 K": 62, "100 K": 59, "200 K": 45, "298 K": 23, "600 K": -80, "1000 K": -272}, "vibrational_entropy_J_per_K_mol_atoms": {"50 K": 3.0, "100 K": 8.4, "200 K": 17.7, "298 K": 24.9, "600 K": 39.9, "1000 K": 52.0}, "isochoric_heat_capacity_J_per_K_mol_atoms": {"50 K": 5.2, "100 K": 10.5, "200 K": 16.4, "298 K": 19.4, "600 K": 23.1, "1000 K": 24.2}, "isochoric_specific_heat_at_298_K_J_per_g_K": 0.461, "mean_on_site_force_constant_N_per_m": {"Sr": 111, "As": 607, "O": 235}, "rms_displacement_along_one_axis_at_298_K_Å": {"Sr": 0.112, "As": 0.103, "O": 0.135}, "rms_displacement_along_one_axis_at_0_K_Å": {"Sr": 0.044, "As": 0.042, "O": 0.067}, "rms_displacement_by_axis_at_298_K_Å": {"Sr": {"a": 0.121, "b": 0.12, "c": 0.096}, "As": {"a": 0.108, "b": 0.102, "c": 0.101}, "O": {"a": 0.148, "b": 0.14, "c": 0.117}}}, "structure": {"cell": {"a": 4.743, "b": 5.634, "c": 6.887, "alpha": 106.59, "beta": 106.83, "gamma": 90.72}, "sites": [["Sr", "1a", 0, 0, 0], ["Sr", "1a", -0.1664, 0.3217, 0.5429], ["As", "1a", 0.3063, 0.8351, 0.5281], ["As", "1a", 0.469, 0.4865, 0.0975], ["O", "1a", 0.0909, 0.9819, 0.369], ["O", "1a", 0.142, 0.7362, 0.6798], ["O", "1a", 0.107, 0.4039, 0.9397], ["O", "1a", 0.3961, 0.5596, 0.3771], ["O", "1a", 0.6155, 0.0241, 0.6734], ["O", "1a", 0.5835, 0.2078, 0.1355]], "relaxed_in": "r²SCAN", "starting_structure": "a calculated one from the Open Quantum Materials Database"}, "ground_state": {"method": "r²SCAN", "program": "dft", "energy_above_hull_meV_per_atom": 68, "magnetic_order": "none"}, "notes_on_the_results": {"notes": ["For the interpolation, each force constant, apart from the dipoles' part, which is summed by Ewald's method, is shared among its pair's periodic images, with weights that fall as the seventh power of their distance, and the shares are then adjusted to meet Born and Huang's conditions of rotational invariance and zero stress. That leaves the modes at the superlattice's own wavevectors as they were calculated.", "The zone's boundary is listed only where a wave doubles the cell. The softest mode there has 56% of its kinetic energy on Sr, 31% on O and 13% on As. O moves furthest.", "The dispersion's lines are in the reciprocal axes of the conventional cell, and run from Γ up to the wave that doubles the primitive cell. A point with * is interpolated, which is least sure for the lowest branches, and can make a real mode imaginary, or an imaginary one real. At ζ = 0 the longitudinal modes have their shift for that direction. On a superlattice under 10 Å across, a low mode with * can be off by half or more, as one was in our test of HfVGe.", "The remaining notes are on the crystal's structure and ground state.", "The crystal's relaxation moved far from the starting structure."]}, "run_times": {"this_property": ["r²SCAN single point, 63 runs (10 atoms, 96 k-points): 20 to 47 s each on 4 vCPUs (Intel Xeon), summing to 31 min.", "r²SCAN single point, 217 runs (20 atoms, 48 k-points): 5 to 25 s each on 16 vCPUs, summing to 48 min.", "r²SCAN DFPT permittivity and Born charges with their ground state (10 atoms, 60 k-points, further k-points of its own for the field's response): 17 s on 16 vCPUs (Intel Xeon).", "phonopy, phonon spectrum and thermal properties from given force constants (10 atoms): 4 s on 4 vCPUs (AMD EPYC).", "phonopy, phonon spectrum and thermal properties from given force constants (10 atoms): 29 s on 1 vCPU (Intel Xeon).", "phonopy, phonon density of states from given force constants (10 atoms): 12 s on 1 vCPU (Intel Xeon).", "phonopy, phonon dispersion from given force constants (10 atoms): 1 s on 1 vCPU (Intel Xeon).", "Together these used 15 vCPU-hours."]}}